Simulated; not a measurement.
{"formula": "ScAuSn", "space_group": "F-43m", "property": "Raman spectrum", "method": {"name": "harmonic modes at Γ, from force constants, Born charges and Raman tensors by perturbation theory in r²SCAN, with Placzek's formula for a powder's areas at 532 nm and 300 K, off resonance", "program": "The DFT code, with our own scripts for the modes, their symmetries and their areas", "known_error": "In our tests on 40 insulators, half of 110 measured Raman lines were met within 1.4%, and nine in ten within 7%."}, "notes": ["Strongest means of largest area. Widths aren't calculated, and a narrow line may stand taller.", "The values leave out spin–orbit coupling.", "The remaining notes are on the crystal's structure and ground state.", "In an intermetallic compound, boride, carbide or silicide of a transition metal, the gap in r²SCAN can be too wide as well as too narrow.", "With spin–orbit coupling a gap in r²SCAN is usually too narrow, so it needn't be nearer the real one than the gap without."], "caution": "Some of these results are doubtful; see the notes after them.", "structure": {"cell": {"a": 6.464}, "sites": [["Sc", "4a", 0, 0, 0], ["Au", "4c", 0.25, 0.25, 0.25], ["Sn", "4b", 0.5, 0.5, 0.5]], "relaxed_in": "r²SCAN", "starting_structure": "a measured one from the Crystallography Open Database"}, "values": {"lines_allowed_by_symmetry": 2, "strongest_line_cm-1": null, "strongest_line_percent_of_area": null, "strongest_line_efficiency_1e-9_per_cm_per_sr": null, "total_efficiency_1e-9_per_cm_per_sr": null, "lines": [{"frequency_cm-1": 150, "symmetry": "T2", "area_percent_of_strongest": null, "kinetic_energy_and_motion": "Sn 61%, Au 39%"}, {"frequency_cm-1": 207, "symmetry": "T2", "area_percent_of_strongest": null, "kinetic_energy_and_motion": "Sc 87%"}], "optical_modes_by_where_symmetry_allows_them": {"Raman and infrared": "2T2"}, "mean_electronic_permittivity": 18.21}, "ground_state": {"method": "r²SCAN", "program": "dft", "energy_above_hull_meV_per_atom": 0, "magnetic_order": "none"}, "notes_on_the_results": {"notes": ["In r²SCAN the crystal has almost no gap, so any laser would be in resonance. So the lines' areas are unsettled, and nothing that rests on them counts as a value.", "By the unsettled areas, the line of largest area, at 207 cm⁻¹ and of symmetry T2, has an efficiency of 4846 × 10⁻⁹ per cm and steradian, and 91% of the area of all the transverse lines. Together, they have 5341 × 10⁻⁹ per cm and steradian.", "With a least direct gap of only 1.44 eV in r²SCAN, the Raman strengths are rough, and in our test a gap of 1.2 eV gave ZnO the wrong strongest line. They grow fast as a gap narrows, so any error in the gap shows in them, and a laser of 2.33 eV that is near the real gap, or above it, gives other strengths, by resonance.", "Polar modes are given at their transverse frequencies, with only the Raman area that is scattered within about 15 cm⁻¹ of those. Their longitudinal and oblique waves scatter at other frequencies, up to 212 cm⁻¹, and are left out of the lines, the total and the shares.", "A separate calculation of its harmonic spectrum, by frozen waves, found no imaginary mode at its own wavevectors."]}, "run_times": {"this_property": ["r²SCAN DFPT Γ-point phonons, permittivity and Born charges with their ground state (3 atoms, 7×7×7 k-mesh, further k-points of its own for the field's response): 19 s on 4 vCPUs (AMD EPYC).", "r²SCAN DFPT Raman tensors and χ⁽²⁾ with their ground state (3 atoms, 5×5×5 k-mesh, 9×9×9 k-mesh for the density and further k-points of its own for the field's response): 39 s on 16 vCPUs (AMD EPYC).", "Together these used 12 vCPU-minutes."]}}